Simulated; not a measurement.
{"material": "amorphous SiO₂/largely crystalline HfO₂ with an oxide layer of 50% Al and 50% Ta", "family": "dipole layers between amorphous silica and largely crystalline hafnia", "design": {"dopant": "Ta", "codopant": "Al", "share": 50}, "added_cations_1e14_per_cm2": {"Al": 3.63, "Ta": 3.63}, "method": "Learned potentials made this structure. NEP89 quenched the two films, and PET-MAD relaxed them, and then, with every mass set to 25 u, melted the middle of the stack at 5000 K, held it at 3200 K for 4.5 ps, cooled it to 1400 K in 9 ps and then to 100 K, and relaxed it. r²SCAN at 500 eV (PAW, Γ point, dipole correction) then relaxed it for up to 12 steps, towards 0.12 eV/Å. Atoms tagged 0 stayed where the potentials put them, and those tagged 2 moved as one body. The undoped stacks' and crystalline oxides' values were calculated beforehand in the DFT code, with the same PAW files. A threshold shift is the vacuum step of a blank, which is the same stack with a layer of HfO₂, less this stack's.", "check_against_measurements": "This method missed its check: for six elements, differences between mean shifts were 0.32 V off, where 0.25 was allowed and predicting no change gives 0.44. That supports a large change's direction, and not its size. The other quantities are unchecked. Measured with Al alone, in other stacks: +40 mV for each 10¹⁴/cm² (Suarez-Segovia et al., IEEE Electron Device Letters), and +0.12 V for 0.56 nm of its oxide (Zheng et al., IEEE Transactions on Electron Devices, 2022).", "limits": "There is no silicon channel, gate metal or fixed charge, and the layer was put at the interface by hand. The potentials have no explicit long-range electrostatics. PET-MAD's energies favour large dipoles more than r²SCAN's do, so it probably exaggerates differences between layers. The slab's free faces can set its gap. The melt's height is fixed by an assumed volume for each oxide, which the added thickness mostly repeats.", "note": "This is one small glass. Its step scatters from glass to glass by 0.6 to 1.2 V, depending on the layer, so only the mean of many is a prediction. A state's shares are as the DFT code divides it among the atoms, and another division would give other shares.", "zero_of_the_shifts": "The blank only adds HfO₂ to HfO₂, which should shift nothing, yet its vacuum step lies 0.26 ± 0.05 V from that of the stack with no layer, for an unknown cause. So the zero of these shifts is unsure by about that much, and those from the blank were mostly more negative than the measured ones.", "threshold_shift_of_all_cells_V": {"mean": 0.101, "standard_error": 0.066, "cells": 125, "mean_from_the_stack_with_no_layer": 0.368}, "r2SCAN": {"vacuum_step_hafnia_less_silica_eV": -1.47, "slab_gap_eV": 3.793, "highest_filled_state_shares": {"Si": 0.01, "O": 0.96, "Hf": 0.0, "Ta": 0.01, "Al": 0.02}, "lowest_empty_state_shares": {"Si": 0.0, "O": 0.39, "Hf": 0.61, "Ta": 0.0, "Al": 0.0}, "threshold_shift_V": -0.056, "largest_force_left_eV_per_angstrom": 0.397, "dopants": {"Al": {"effective_coordination_number": 3.74, "oxygen_bond_angstrom": 1.763, "share_of_its_oxygens_on_Si": 0.29, "share_of_its_oxygens_on_Hf": 0.43}, "Ta": {"effective_coordination_number": 4.83, "oxygen_bond_angstrom": 1.93, "share_of_its_oxygens_on_Si": 0.42, "share_of_its_oxygens_on_Hf": 0.32}}, "Si_O_Si_bridges": 41, "oxygens_on_one_Si": 14, "O_O_bonds": 0}, "structure_from_the_learned_potentials": {"cell_angstrom": [10.5, 10.5, 29.0], "elements": "Si Si O O Si O Si O Si Si O O O O O O Si O O Si O O Si O O O O O Si O O O O Si O O Si Si O O Si O Si Si O O Si Si O O O O O O Si O O O O O O O Si O O Si O Si Si O O Si O O O Hf Hf O Hf Hf O Hf Hf O O O O O O Hf O O O O O O O O O Hf Hf O O O Hf Hf O O O Hf O O O O Hf O Hf O O Hf Hf O Hf Hf Hf Hf O O O O O Hf O Hf O O O O O Hf O O O Hf Ta O O O Ta O O O Ta Al O Al O Al O Ta O O O O O O O Al", "tags": "101011110001111000100001101100000001100111100011101010011100011000010001112212221112122122111221222121121112122221211122121121211122221121211122111111111111111111111111", "positions_angstrom": [[6.427, 4.32, 13.445], [3.743, 7.962, 6.099], [7.405, 8.58, 11.872], [6.683, 7.696, 7.994], [8.804, 7.815, 11.786], [1.259, 7.727, 9.481], [5.981, 8.383, 11.146], [2.727, 5.622, 9.26], [7.82, 4.75, 7.152], [2.595, 2.684, 7.429], [5.491, 1.182, 6.266], [0.415, 3.927, 18.402], [5.872, 5.749, 12.917], [7.165, 1.181, 15.185], [5.731, 9.726, 10.289], [7.615, 5.301, 8.671], [2.109, 6.927, 8.409], [10.08, 1.79, 8.265], [6.074, 6.984, 10.315], [6.416, 6.373, 8.879], [4.412, 10.348, 8.228], [3.906, 3.559, 7.748], [4.159, 0.345, 6.691], [5.697, 3.184, 12.476], [4.842, 8.115, 12.253], [9.396, 4.462, 6.989], [3.044, 3.422, 11.859], [4.536, 1.511, 10.634], [6.806, 7.455, 6.382], [1.114, 6.364, 7.277], [6.284, 1.548, 8.762], [2.072, 2.208, 8.865], [2.573, 7.153, 5.247], [4.028, 4.717, 8.869], [5.128, 5.672, 8.216], [8.032, 4.475, 13.389], [0.002, 8.739, 9.315], [6.64, 1.864, 7.197], [7.368, 5.939, 6.127], [3.28, 6.083, 12.839], [10.015, 2.042, 12.082], [9.532, 3.48, 11.545], [8.528, 0.79, 14.394], [9.496, 8.738, 6.454], [3.752, 9.564, 5.799], [1.523, 3.654, 6.755], [4.928, 3.816, 16.164], [0.728, 1.27, 9.281], [4.742, 4.127, 10.183], [0.493, 5.216, 5.059], [8.768, 6.291, 11.234], [6.892, 3.44, 6.919], [6.034, 4.074, 15.015], [9.544, 8.254, 8.016], [1.056, 6.641, 5.685], [9.723, 8.693, 10.744], [0.771, 10.153, 9.023], [0.216, 1.349, 10.795], [3.296, 7.754, 7.664], [2.926, 1.389, 6.538], [8.011, 1.134, 6.799], [8.772, 1.307, 12.839], [4.514, 2.99, 11.357], [10.473, 7.84, 5.502], [5.292, 7.533, 5.767], [9.605, 1.288, 6.771], [10.063, 10.273, 6.389], [5.222, 0.542, 9.506], [0.107, 3.94, 6.051], [7.954, 8.522, 5.912], [10.096, 2.412, 5.663], [4.68, 6.796, 13.217], [0.358, 0.653, 18.241], [7.711, 6.553, 16.007], [1.904, 4.049, 22.124], [8.624, 0.548, 23.506], [7.065, 5.873, 17.769], [4.622, 7.554, 21.93], [3.377, 0.55, 23.515], [6.038, 2.3, 22.405], [9.212, 7.39, 13.364], [1.809, 9.698, 18.555], [1.636, 2.361, 17.951], [9.874, 4.052, 21.919], [2.944, 1.022, 19.006], [9.873, 0.551, 21.923], [4.673, 2.304, 23.882], [4.754, 9.964, 15.965], [4.623, 0.554, 21.927], [0.79, 5.8, 22.405], [9.842, 1.177, 15.246], [3.596, 4.634, 15.698], [5.37, 2.358, 20.186], [9.872, 7.552, 21.92], [1.903, 7.552, 22.125], [8.669, 9.515, 19.729], [9.921, 2.303, 23.88], [7.481, 9.301, 23.929], [7.48, 5.796, 23.934], [7.11, 9.01, 18.605], [6.038, 9.3, 22.407], [2.955, 3.817, 18.586], [6.075, 0.268, 18.157], [2.23, 2.301, 23.941], [9.905, 7.748, 19.829], [9.737, 0.74, 19.897], [8.252, 7.271, 18.748], [2.231, 9.301, 23.94], [0.622, 9.448, 20.325], [3.375, 7.551, 23.517], [7.152, 0.55, 22.114], [4.623, 4.058, 21.93], [1.903, 0.551, 22.127], [3.468, 9.154, 19.564], [0.79, 2.3, 22.409], [2.229, 0.969, 16.557], [3.995, 7.879, 16.345], [5.833, 5.791, 20.077], [9.922, 9.297, 23.88], [8.627, 7.547, 23.506], [9.558, 3.848, 19.822], [7.48, 2.298, 23.928], [4.716, 0.476, 19.718], [4.399, 7.35, 19.715], [0.789, 9.3, 22.408], [1.715, 5.656, 18.719], [7.153, 4.051, 22.115], [2.348, 7.102, 15.167], [3.212, 5.764, 20.23], [2.34, 8.99, 16.771], [7.15, 7.548, 22.122], [3.375, 4.05, 23.516], [9.922, 5.798, 23.877], [8.626, 4.048, 23.504], [3.384, 6.75, 17.96], [0.955, 7.693, 18.636], [4.672, 5.801, 23.891], [8.468, 2.182, 19.8], [2.23, 5.801, 23.936], [4.59, 4.175, 19.698], [0.229, 5.806, 20.237], [0.586, 2.284, 20.329], [4.674, 9.303, 23.886], [6.036, 5.798, 22.413], [8.564, 8.057, 15.177], [4.928, 7.271, 14.746], [5.674, 7.61, 17.974], [4.747, 2.237, 16.459], [1.27, 1.297, 14.715], [10.186, 8.134, 15.958], [1.224, 9.929, 14.399], [0.812, 5.428, 11.543], [1.711, 5.049, 15.354], [1.307, 8.514, 15.393], [8.375, 9.665, 14.217], [3.809, 0.958, 15.723], [5.471, 4.494, 17.619], [2.432, 5.028, 11.798], [3.112, 1.425, 14.219], [9.661, 5.117, 12.463], [7.507, 9.235, 16.591], [1.358, 3.186, 15.914], [8.216, 4.642, 18.646], [0.336, 5.106, 14.067], [5.866, 9.192, 20.263], [0.971, 5.718, 16.842], [0.714, 2.218, 13.15], [6.376, 0.151, 16.335]]}, "structure_after_r2SCAN": {"cell_angstrom": [10.5, 10.5, 29.0], "elements": "Si Si O O Si O Si O Si Si O O O O O O Si O O Si O O Si O O O O O Si O O O O Si O O Si Si O O Si O Si Si O O Si Si O O O O O O Si O O O O O O O Si O O Si O Si Si O O Si O O O Hf Hf O Hf Hf O Hf Hf O O O O O O Hf O O O O O O O O O Hf Hf O O O Hf Hf O O O Hf O O O O Hf O Hf O O Hf Hf O Hf Hf Hf Hf O O O O O Hf O Hf O O O O O Hf O O O Hf Ta O O O Ta O O O Ta Al O Al O Al O Ta O O O O O O O Al", "tags": "101011110001111000100001101100000001100111100011101010011100011000010001112212221112122122111221222121121112122221211122121121211122221121211122111111111111111111111111", "positions_angstrom": [[6.315, 4.43, 13.284], [3.743, 7.962, 6.099], [7.313, 8.595, 11.865], [6.683, 7.696, 7.994], [8.804, 8.016, 11.801], [1.25, 7.732, 9.477], [5.922, 8.399, 11.091], [2.739, 5.636, 9.333], [7.82, 4.75, 7.152], [2.595, 2.684, 7.429], [5.491, 1.182, 6.266], [0.093, 4.482, 17.988], [5.681, 5.82, 12.733], [6.865, 1.666, 14.813], [5.757, 9.751, 10.246], [7.615, 5.301, 8.671], [2.109, 6.927, 8.409], [10.08, 1.79, 8.265], [6.065, 6.989, 10.298], [6.416, 6.373, 8.879], [4.412, 10.348, 8.228], [3.906, 3.559, 7.748], [4.159, 0.345, 6.691], [5.533, 3.221, 12.47], [4.655, 8.149, 12.059], [9.396, 4.462, 6.989], [2.921, 3.472, 11.605], [4.487, 1.509, 10.604], [6.806, 7.455, 6.382], [1.114, 6.364, 7.277], [6.284, 1.548, 8.762], [2.072, 2.208, 8.865], [2.573, 7.153, 5.247], [4.028, 4.717, 8.869], [5.128, 5.672, 8.216], [7.917, 4.485, 13.112], [0.007, 8.768, 9.291], [6.64, 1.864, 7.197], [7.368, 5.939, 6.127], [3.052, 6.085, 12.648], [9.734, 2.216, 11.722], [9.183, 3.52, 10.94], [8.21, 1.168, 14.065], [9.496, 8.738, 6.454], [3.752, 9.564, 5.799], [1.523, 3.654, 6.755], [4.707, 4.186, 15.884], [0.744, 1.266, 9.253], [4.795, 4.119, 10.139], [0.493, 5.216, 5.059], [8.768, 6.476, 11.284], [6.892, 3.44, 6.919], [5.952, 4.393, 14.878], [9.544, 8.254, 8.016], [1.056, 6.641, 5.685], [9.688, 8.831, 10.69], [0.814, 10.158, 8.983], [0.213, 1.358, 10.761], [3.296, 7.754, 7.664], [2.926, 1.389, 6.538], [8.011, 1.134, 6.799], [8.501, 1.499, 12.471], [4.428, 3.002, 11.291], [10.473, 7.84, 5.502], [5.292, 7.533, 5.767], [9.605, 1.288, 6.771], [10.063, 10.273, 6.389], [5.211, 0.557, 9.494], [0.107, 3.94, 6.051], [7.954, 8.522, 5.912], [10.096, 2.412, 5.663], [4.462, 6.838, 13.025], [0.014, 1.229, 17.816], [7.457, 7.059, 15.702], [1.566, 4.613, 21.714], [8.286, 1.112, 23.096], [6.736, 6.39, 17.431], [4.285, 8.117, 21.521], [3.039, 1.114, 23.106], [5.7, 2.863, 21.995], [9.285, 7.923, 13.354], [1.501, 10.278, 18.025], [1.314, 2.91, 17.55], [9.537, 4.616, 21.51], [2.599, 1.576, 18.635], [9.536, 1.114, 21.514], [4.335, 2.867, 23.472], [4.505, 10.402, 15.568], [4.285, 1.117, 21.518], [0.453, 6.364, 21.996], [9.511, 1.597, 14.916], [3.401, 4.965, 15.307], [5.028, 2.906, 19.795], [9.534, 8.115, 21.511], [1.566, 8.116, 21.716], [8.362, 10.052, 19.375], [9.584, 2.866, 23.47], [7.144, 9.865, 23.52], [7.143, 6.36, 23.525], [6.794, 9.542, 18.287], [5.7, 9.864, 21.998], [2.635, 4.343, 18.198], [5.752, 0.798, 17.8], [1.893, 2.864, 23.531], [9.625, 8.3, 19.414], [9.425, 1.283, 19.483], [7.925, 7.799, 18.412], [1.894, 9.864, 23.53], [0.339, 10.01, 19.883], [3.038, 8.114, 23.107], [6.815, 1.114, 21.704], [4.285, 4.621, 21.52], [1.565, 1.114, 21.717], [3.166, 9.697, 19.021], [0.452, 2.863, 21.999], [1.919, 1.336, 16.245], [3.777, 8.35, 15.987], [5.498, 6.354, 19.666], [9.584, 9.86, 23.47], [8.289, 8.11, 23.097], [9.254, 4.39, 19.423], [7.142, 2.861, 23.519], [4.371, 1.028, 19.317], [4.055, 7.897, 19.318], [0.452, 9.863, 21.999], [1.397, 6.191, 18.295], [6.816, 4.614, 21.705], [2.045, 7.568, 14.644], [2.858, 6.329, 19.838], [2.097, 9.395, 16.318], [6.812, 8.112, 21.712], [3.038, 4.614, 23.106], [9.584, 6.361, 23.467], [8.288, 4.611, 23.095], [3.128, 7.204, 17.543], [0.682, 8.209, 18.226], [4.335, 6.364, 23.482], [8.162, 2.728, 19.397], [1.892, 6.364, 23.526], [4.251, 4.716, 19.308], [-0.094, 6.355, 19.832], [0.27, 2.837, 19.921], [4.337, 9.866, 23.476], [5.698, 6.361, 22.003], [8.376, 8.573, 14.995], [4.655, 7.393, 14.537], [5.368, 8.154, 17.59], [4.456, 2.604, 16.125], [0.928, 1.819, 14.393], [9.97, 8.788, 15.829], [0.891, 10.44, 14.036], [0.684, 5.283, 11.142], [1.6, 5.57, 14.871], [1.012, 8.98, 14.967], [7.968, 10.061, 13.936], [3.482, 1.357, 15.366], [5.171, 4.925, 17.319], [2.337, 5.08, 11.408], [2.766, 1.853, 13.879], [9.579, 4.998, 12.109], [7.256, 9.802, 16.326], [1.135, 3.59, 15.538], [7.898, 5.181, 18.283], [0.159, 5.412, 13.687], [5.508, 9.746, 19.888], [0.825, 6.161, 16.369], [0.228, 2.842, 12.877], [6.081, 0.68, 16.003]]}, "run_times": ["melt and quench of 2 cells with the learned potential PET-MAD, 64 runs (168 atoms): 2,241 to 5,120 s each on 4 vCPUs (AMD EPYC, Intel Xeon).", "r²SCAN relaxation, 128 runs (168 atoms): 85 to 1,260 s each on 16 vCPUs (AMD EPYC, Intel Xeon).", "HSE06 single point, 3 runs (168 atoms): 426 to 1,190 s each on 16 vCPUs (AMD EPYC, Intel Xeon)."]}